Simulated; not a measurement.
{"formula": "Ba6Si2O", "space_group": "P2_1/c", "property": "surface energy and band edges", "of": {"face": "(0 0 1)", "termination": "half a plane of O, with 2 Ba at 0.60 Å beneath it as cut"}, "method": {"name": "r²SCAN on a slab, with HSE06 for the band edges that are marked so", "program": "dft", "known_error": "In our tests on ten faces, ionisation energies were on average 0.4 eV off in HSE06 and 0.8 in r²SCAN, and up to 1.1 and 1.7 too low (MgO), and seven faces' affinities 0.3 and 0.4 eV off on average, and up to 0.9 and 1.2; the surface energy is untested."}, "notes": ["The band edges given are the crystal's own.", "The surface stress is rough: in our test on one face of a metal, it went from 0.8 to 1.9 N/m with the mesh and the thickness.", "The cut leaves half of one plane on each side, and a face that ends in a whole plane can have very different values.", "The cut breaks 4.9 Ba–O (2.72 to 2.88 Å) bonds per nm², besides 6.5 Ba–Si (3.85 to 3.86 Å) contacts, for the two new faces together.", "The slab is bare and stoichiometric. A learned potential (PET-OMat) chose its cut and starting positions, from which r²SCAN relaxed it, with its middle held. A reconstruction may have been missed."], "caution": "Some of these results are doubtful; see the notes after them.", "values": {"surface_energy_J_per_m2": 0.42, "ionisation_energy_eV": 2.15, "electron_affinity_eV": 2.01, "ionisation_energy_hse06_eV": 2.27, "electron_affinity_hse06_eV": 1.94, "work_function_eV": 2.14, "gap_at_face_eV": 0.0, "tensile_surface_stress_averaged_over_directions_N_per_m": 0.0, "outer_atoms_move_out_from_slab_middle_A": {"O": -0.61}}, "structure": {"cell": {"a": 7.584, "b": 8.145, "c": 13.327, "beta": 124.56}, "sites": [["Ba", "4e", 0.1269, 0.1999, 0.4437], ["Ba", "4e", 0.2406, 0.6788, 0.4472], ["Ba", "4e", 0.3412, 0.0317, 0.2386], ["Si", "4e", 0.2249, 0.0735, 0.7498], ["O", "2a", 0, 0, 0]], "relaxed_in": "r²SCAN", "starting_structure": "a calculated one from the Alexandria database", "slab": {"atoms": 72, "thickness_A": 21.9, "surface_cell": {"a": 8.14, "b": 15.17, "gamma": 90.0}}}, "ground_state": {"method": "r²SCAN", "program": "dft", "energy_above_hull_meV_per_atom": null, "magnetic_order": "none"}, "notes_on_the_results": {"notes": ["The face has states of its own at the Fermi level. Moments or a larger reconstruction could open a gap and lower the energy.", "HSE06 was run on a mesh that is coarse for a slab with no gap, so its band edges are less sure.", "Another cut of this face gives 0.43 J/m², as the mean of its two sides.", "The remaining notes are on the crystal's structure and ground state.", "In r²SCAN, a gap as narrow as this crystal's is often half the real one, or less."]}, "run_times": {"this_property": ["The learned potential PET-OMat, first guess at the structure, which DFT may not use (18 atoms): 11 s on 4 vCPUs (AMD EPYC).", "The learned potential PET-OMat, screening and relaxations of candidate slabs, 3 runs (at most 128 atoms): from 37 s (1 face) to 9.3 min (13 faces) on 16 vCPUs, summing to 12 min.", "r²SCAN relaxation in a fixed cell, 10 runs (cell with vacuum): from 28 s (18 atoms, 25 k-points, 6 steps) to 2.5 min (36 atoms, 25 k-points, 5 steps) on 16 vCPUs, summing to 15 min.", "r²SCAN single point, 17 runs: from 7 s (18 atoms, 4×4×4 k-mesh) to 3.2 min (72 atoms, 28 k-points, cell with vacuum) on 16 vCPUs, summing to 19 min.", "r²SCAN single point, 2 runs (cell with vacuum): 43 s (18 atoms, 9 k-points) and 58 s (36 atoms, 4 k-points) on 4 vCPUs (Intel Xeon).", "r²SCAN single point with band energies, 4 runs (cell with vacuum): from 3.2 min (36 atoms, 56 k-points, bands at 20 k-points) to 6.6 min (72 atoms, 28 k-points, bands at 17 k-points) on 16 vCPUs (Intel Xeon), summing to 17 min.", "r²SCAN single point with band energies, 2 runs (18 atoms, bands at 1 k-point): 35 s (24 k-points) and 41 s (36 k-points) on 4 vCPUs (Intel Xeon).", "HSE06 single point with band energies (18 atoms, 18 k-points, bands at 4 k-points): 27 s on 32 vCPUs (Intel Xeon).", "HSE06 single point with band energies, 2 runs (18 atoms, 18 k-points, bands at 7 k-points): 33 to 35 s each on 32 vCPUs (AMD EPYC).", "HSE06 single point, 4 runs (cell with vacuum): from 28 s (18 atoms, 9 k-points) to 3.0 min (36 atoms, 6 k-points) on 16 vCPUs, summing to 7.3 min.", "Together these used 20 vCPU-hours.", "These runs were for 4 cuts of its faces together."]}}